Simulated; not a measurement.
{"formula": "AgZnAsO4", "space_group": "I-4", "property": "point defect", "of": {"defect": "Ag on Zn's site"}, "method": {"name": "DD-RSH-CAM supercell at one k-point, with the atoms held where r²SCAN left them after a search in PBEsol, and corrected for its size", "program": "VASP 6.6.1, with our DFT code for the band gap and the permittivities, and pydefect 0.10.1 for the correction"}, "notes": ["Charges from +1 to −3 were calculated, in a supercell of 56 atoms whose images lie 10.1 Å apart. There, at one mean-value k-point, away from Γ, VASP relaxed 17 defect structures with PBEsol, and then, with r²SCAN, the best at each charge that the defect held. A relaxation stops, often at its first step in the second functional, once it is predicted to gain under 4 meV more in the first or 8 meV in the second, and that gain is counted. One that runs out of steps may have up to 50 meV left. The size correction (after Kumagai and Oba) uses a static permittivity of 7.1 to 8.9 by axis.", "VASP then ran DD-RSH-CAM on four of the defect's structures and on the perfect cell, with the atoms held. Those are the states that were stable in r²SCAN or might become so, with any other spin that lay lowest in PBEsol but that neither of the two could hold, and the hybrid hasn't tested any other charge. The valence-band top is the perfect cell's highest level, moved by r²SCAN's step from its k-point to the true top, and the gap of 4.8 eV is DD-RSH-CAM's by our DFT code. DD-RSH-CAM's share of exact exchange falls from 100% at short range to 29% at long range, which is the inverse of the crystal's electronic permittivity, and is half way between at 0.4 Å.", "Only the nearest neighbours are listed, so longer bonds may be left out.", "In our tests on nine oxides of Zn, Cd or main-group metals, DD-RSH-CAM's gap was always wider than the measured one, by 0.7 eV on average. So this gap may be too wide, and levels may lie nearer one edge or both than is given.", "The remaining notes are on the crystal's structure and ground state.", "r²SCAN puts Cu's and Ag's filled d levels too high, so such a compound's gap is typically 0.8 to 1.5 eV too narrow, and can close."], "caution": "Some of these results are doubtful; see the notes after them.", "structure": {"cell": {"a": 5.048, "c": 8.002}, "sites": [["Ag", "2a", 0, 0, 0], ["Zn", "2c", 0, 0.5, 0.25], ["As", "2b", 0, 0, 0.5], ["O", "8g", 0.1661, 0.2216, 0.3805]], "relaxed_in": "r²SCAN", "starting_structure": "a calculated one from the Alexandria database"}, "values": {"host_band_gap_eV": 4.84, "stable_charges": [0, -1], "transition_levels": [{"charges": "0/-1", "above_valence_band_eV": 1.83, "below_conduction_band_eV": 3.02}]}, "ground_state": {"method": "r²SCAN", "program": "our DFT code", "energy_above_hull_meV_per_atom": 19, "magnetic_order": "none"}, "notes_on_the_results": {"notes": ["As the Fermi level rises through the gap, the defect's charge goes from 0 to −1. (0/−1) lies 1.83 eV above the valence-band top and 3.02 eV below the conduction-band bottom. No positive state was found to be stable in the gap (though the crossing (+1/0) lies only 0.01 eV inside the valence band).", "Counting from the valence-band top, the study from r²SCAN's energies, in HSE06's gap of 2.8 eV, has (+1/0) unsettled at 0.56 eV; (0/−1) at 1.38 eV. That puts (0/−1) 1.42 eV below HSE06's conduction-band bottom. That study's energy at a charge of 0 isn't plain r²SCAN's, whose self-interaction tends to spread a carrier. The trapped hole's energy is taken from its orbital, as calculated in the same structure without that carrier. Not all of that study's levels are settled.", "At a charge of −1, it has 4 O at 2.20 to 2.39 Å, where Zn had 4 O at 1.94 Å, and lies 0.4 Å off the site. At a charge of 0, with one unpaired electron and 59% of the atoms' spin on one Ag, it has 4 O at 2.11 to 2.45 Å, where Zn had 4 O at 1.94 Å, and lies 0.7 Å off the site, and 2 O atoms have moved 0.7 to 0.8 Å away from the defect's site.", "At a charge of +1, DD-RSH-CAM leaves a force of 1.3 eV/Å, net of any in the perfect cell, on an atom of a localised state that misses being stable by 0.01 eV, so that state might gain up to some tenths of an eV by relaxing. With self-interaction taken out, the study in r²SCAN traps a hole 1.38 eV from the valence-band top, at a charge of 0. Methods can differ by half an eV or more on such a carrier, even on one structure.", "At a charge of +1 at least one starting structure didn't settle, or rearranged the whole cell, and is left out. Where Ag has a partly filled d or f shell, its levels are less sure, since its structures and spins come from semilocal functionals, and a hybrid too can misplace such a shell."], "on_the_method": {"known_error": "This sort of defect wasn't checked systematically, but donors' levels deeper than 0.1 eV were 0.4 eV from measured ones on average, and anion vacancies' 0.2 eV."}}, "run_times": {"this_property": ["Our DFT code, r²SCAN DFPT permittivity and Born charges with their ground state (7 atoms, 144 k-points, further k-points of its own for the field's response): 21 s on 16 vCPUs (AMD EPYC).", "Our DFT code, RPA@r²SCAN dielectric matrix at one q-point with its ground state (7 atoms, 9 k-points, 915 empty bands, 150 eV screening cutoff): 10 s on 16 vCPUs (Intel Xeon).", "Our DFT code, DD-RSH-CAM single point (7 atoms, 6×6×6 k-mesh): 73 s on 16 vCPUs (Intel Xeon).", "Our DFT code, DD-RSH-CAM's screened stand-in single point with band energies (7 atoms, 6×6×6 k-mesh, bands at 1 k-point): 67 s on 16 vCPUs (Intel Xeon).", "Our DFT code, r²SCAN single point (7 atoms, 5×5×5 k-mesh): 6 s on 4 vCPUs (Intel Xeon).", "Our DFT code, HSE06 single point with band energies (7 atoms, 6×6×6 k-mesh, bands at 1 k-point): 33 s on 16 vCPUs (Intel Xeon).", "Our DFT code, r²SCAN single point with band energies (7 atoms, 6×6×6 k-mesh, bands at 4 k-points): 8 s on 4 vCPUs (Intel Xeon).", "Our DFT code, r²SCAN DFPT Γ-point phonons, permittivity and Born charges with their ground state (7 atoms, 144 k-points, further k-points of its own for the field's response): 30 s on 16 vCPUs (AMD EPYC).", "pydefect, finite-size charge corrections, 29 runs: 2 to 4 s each on 4 vCPUs (AMD EPYC), summing to 74 s.", "Its runs, timed or not, include those on the perfect crystal, and the semilocal search for the defect's structures."]}}